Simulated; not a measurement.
{"formula": "CsAu2UI8", "space_group": "C2/m", "property": "orbital make-up of the electronic states", "method": {"name": "r²SCAN+rVV10, with Löwdin's projections of the states", "program": "our DFT code", "known_error": "In our tests on 61 crystals, our DFT code and VASP agreed within 0.05 eV on a centre and 1 point on a share nine times in ten, but another choice of orbitals often changes a share by 10 to 60% of itself, and typically moves a centre by 0.1 eV, or by 0.3 for an early metal's d and 0.7 for a metal's p."}, "notes": ["Our DFT code projects the states on free atoms' orbitals, made orthogonal by Löwdin's method, and our own script averages over energy, so counts and shares are approximate.", "A shell's centre is the mean energy of the middle 80% of its filled states, over all its element's atoms, and its marks are the means around their 10% and 90% points. Its count includes its share of the bonds, so a formally empty shell has one too.", "Energies are from the valence-band top, and states are counted down to −12 eV, or −17 for Cs 5p, U 6d and I 5p. A shell may have gaps between its marks, so its centre is a mean and needn't be a level. Weight in a distant band can pull a mark far out, and the centre too.", "In reality the 5f states of U are much changed by spin–orbit coupling and by correlation, which are left out, so their figures are only a rough guide.", "The shares of the highest filled and the lowest empty state are means over any states that are degenerate with them. Those within 0.3 eV can differ, since a flatter band nearby can outweigh that state.", "The rest of the states lies in shells that aren't named, such as most elements' outer s, or in no orbital, as between the atoms. Most metals' empty p shells aren't projected on, so their neighbours' counts and shares take in part of that weight.", "The empty d shell of Cs isn't projected on, so the other atoms' shares take in part of that weight.", "The d shell of U is wide enough to take in part of the neighbours' states, so its weight in the filled states can be too high.", "These states are calculated without spin–orbit coupling, which would split Au 5d, Cs 5p and I 5p.", "The remaining notes are on the crystal's structure and ground state.", "A partly filled 5f shell has several states in r²SCAN, and a calculation can end in one that is up to 0.1 eV per atom above the lowest, with another gap and another ranking of the magnetic orders.", "The ground state's moments on uranium are the spins alone, without the orbital moments that spin–orbit coupling brings. The real moments on uranium, and their order, may be quite different, or they may vanish.", "r²SCAN puts the filled 5f levels of uranium too high and the empty ones too low, so the real gap may be much wider than r²SCAN's, as it was by 1.5 to 2 eV in our tests of three dioxides.", "r²SCAN+rVV10 can choose the wrong magnetic order, or give one to a crystal that really has none."], "caution": "The crystal's structure or ground state is in some doubt; see the notes after the results.", "values": {"filled_shells": {"Cs 5p": {"electrons_per_atom": 6.0, "centre_eV": -7.7, "lower_mark_eV": -7.8, "upper_mark_eV": -7.6}, "Au 5d": {"electrons_per_atom": 9.7, "centre_eV": -2.61, "lower_mark_eV": -4.1, "upper_mark_eV": -1.0}, "U 6d": {"electrons_per_atom": 2.7, "centre_eV": null, "lower_mark_eV": null, "upper_mark_eV": -1.7}, "U 5f": {"electrons_per_atom": 2.9, "centre_eV": -1.21, "lower_mark_eV": -2.2, "upper_mark_eV": -0.6}, "I 5p": {"electrons_per_atom": 5.2, "centre_eV": -1.97, "lower_mark_eV": -3.9, "upper_mark_eV": -0.5}}, "shares_within_0.3_eV_of_the_valence_band_top_percent": {"I 5p": 81, "Au 5d": 13, "U 5f": 2, "the rest": 4}, "shares_within_0.3_eV_of_the_conduction_band_bottom_percent": {"U 5f": 66, "I 5p": 30, "Au 5d": 2, "the rest": 2}, "shares_of_the_highest_filled_state_percent": {"I 5p": 68, "Au 5d": 21, "U 5f": 1, "U 6d": 1, "the rest": 10}, "shares_of_the_lowest_empty_state_percent": {"U 5f": 66, "I 5p": 28, "Au 5d": 3, "the rest": 3}}, "structure": {"cell": {"a": 12.028, "b": 8.165, "c": 10.498, "beta": 100.03}, "sites": [["Cs", "2a", 0, 0, 0], ["Au", "4i", 0.2611, 0, 0.7211], ["U", "2c", 0, 0, 0.5], ["I", "4i", 0.2434, 0, 0.4713], ["I", "4i", 0.3212, 0, 0.9683], ["I", "8j", 0.0267, 0.2555, 0.698]], "relaxed_in": "r²SCAN+rVV10", "starting_structure": "a calculated one from the Alexandria database"}, "ground_state": {"method": "r²SCAN+rVV10", "program": "our DFT code", "energy_above_hull_meV_per_atom": 58, "magnetic_order": "antiferromagnetic"}, "notes_on_the_results": {"notes": ["Part of U 6d lies far down, among the s bands, which pull its lower mark down to −12.4 eV, and can pull its centre too, which comes out at −4.05 eV, so neither is given as a value.", "The highest energy at which Cs 5p holds most of the states is −7.63 eV, and the next band begins 2.55 eV above that.", "The remaining notes are on the crystal's structure and ground state.", "The crystal's strongest bonds, judged by their lengths, formed chains before its relaxation, and now form a three-dimensional network.", "The ground state's band edges weren't searched for again with spin–orbit coupling, so its gap with that may be too wide."]}, "run_times": {"this_property": ["Our DFT code, r²SCAN+rVV10 single point with density of states (24 atoms, 36 k-points, 240-point k-mesh for the density of states, spin-polarised): 12 min on 16 vCPUs (Intel Xeon)."]}}